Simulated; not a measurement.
{"formula": "La3Sc2Ge3", "space_group": "P6_3/mcm", "property": "Bader charges", "method": {"name": "r²SCAN, with Bader's analysis of the density", "program": "our DFT code", "known_error": "In our tests on over 100 crystals, our DFT code's and VASP's mean charges of an element differed by 0.01 e in the median, and by about 0.3 e at most, in perchlorates, where our DFT code's match a calculation with all the electrons."}, "notes": ["A Bader charge is not an oxidation state: in a salt it's usually smaller, and in an alloy it also counts how the atoms share the space.", "Our own script averages the atoms' charges, and gives any maximum of the density on a bond between two like atoms of a non-metal or metalloid to those atoms.", "Electrons between the atoms, as in an electride, count as an atom's unless the density has a maximum there.", "The remaining notes are on the crystal's structure and ground state.", "r²SCAN can give a metal moments that are too large, or that the real one lacks, and can choose the wrong order."], "caution": "The crystal's structure or ground state is in some doubt; see the notes after the results.", "structure": {"cell": {"a": 8.766, "c": 6.329}, "sites": [["La", "6g", 0.2628, 0, 0.25], ["Sc", "4d", "1/3", "2/3", 0], ["Ge", "6g", 0.6081, 0, 0.25]], "relaxed_in": "r²SCAN", "starting_structure": "a calculated one from the Alexandria database"}, "values": {"mean_charges_e": {"La": 1.15, "Sc": 1.36, "Ge": -2.01}, "mean_basin_volumes_Å3": {"La": 26.4, "Sc": 14.4, "Ge": 33.5}, "electrons_outside_the_atoms_per_formula_unit": 0.12}, "ground_state": {"method": "r²SCAN", "program": "our DFT code", "energy_above_hull_meV_per_atom": 114, "magnetic_order": "ferromagnetic", "kind_of_order_is_decided_in_this_method": false}, "notes_on_the_results": {"notes": ["The density has maxima away from the nuclei, whose 0.12 electrons per formula unit belong to no atom.", "The remaining notes are on the crystal's structure and ground state.", "The magnetic order is undecided, since the lowest states are too close to rank with confidence."]}, "run_times": {"this_property": ["Our DFT code, r²SCAN single point with Bader charges (16 atoms, 288 k-points, spin-polarised): 91 s on 16 vCPUs (Intel Xeon)."]}}